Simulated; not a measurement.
{"formula": "KNaTiO3", "space_group": "C2/c", "property": "electric field gradients and quadrupole couplings", "method": {"name": "r²SCAN", "program": "dft", "known_error": "In our tests on 74 crystals, 83 quadrupole couplings of various elements lay typically 10% from the measured ones, and within 25% four times in five, though small ones can be far off."}, "notes": ["The gradients are for atoms at rest. Vzz is the tensor's principal value of largest size. A coupling is the size of eQVzz/h, for the isotope's tabulated quadrupole moment Q (Stone, IAEA, INDC(NDS)-0833, 2021). A site's number counts its element's sites in the structure's order.", "The remaining notes are on the crystal's structure and ground state.", "In a wide-gap oxide of Ti, V, Nb, Ta, Mo or W, the gap in r²SCAN is typically 0 to 15% below the measured edge of absorption, by our tests."], "caution": "Some of these results are doubtful; see the notes after them.", "structure": {"cell": {"a": 5.763, "b": 10.953, "c": 5.457, "beta": 97.42}, "sites": [["K", "4e", 0, 0.237, 0.25], ["Na", "4e", 0, 0.9227, 0.25], ["Ti", "4e", 0, 0.5532, 0.25], ["O", "4e", 0, 0.7142, 0.25], ["O", "8f", 0.215, 0.4755, 0.4959]], "relaxed_in": "r²SCAN", "starting_structure": "a calculated one from the Materials Project"}, "values": {"sites": {"K": {"Vzz_1e21_V_per_m2": 2.41, "asymmetry": 0.33, "isotope": "39K", "quadrupole_coupling_size_MHz": 3.52, "highest_NQR_line_MHz": 1.79}, "Na": {"Vzz_1e21_V_per_m2": -0.61, "asymmetry": 0.83, "Vzz_axis": "at 90° to its shortest bond (to O)", "isotope": "23Na", "quadrupole_coupling_size_MHz": 1.54, "highest_NQR_line_MHz": 0.856}, "Ti": {"Vzz_1e21_V_per_m2": 1.72, "asymmetry": 0.05, "isotope": "49Ti", "quadrupole_coupling_size_MHz": 10.3, "highest_NQR_line_MHz": 2.2}, "O1": {"Vzz_1e21_V_per_m2": 0.81, "asymmetry": 0.18, "isotope": "17O", "quadrupole_coupling_size_MHz": 0.501, "highest_NQR_line_MHz": 0.149}, "O2": {"Vzz_1e21_V_per_m2": 0.85, "asymmetry": 0.27, "isotope": "17O", "quadrupole_coupling_size_MHz": 0.526, "highest_NQR_line_MHz": 0.156}}}, "ground_state": {"method": "r²SCAN", "program": "dft", "energy_above_hull_meV_per_atom": 0, "magnetic_order": "none"}, "notes_on_the_results": {"notes": ["Where the asymmetry is near 1, Vzz's sign and axis say little."]}, "run_times": {"this_property": ["r²SCAN single point with electric field gradients (12 atoms, 240 k-points): 16 s on 4 vCPUs (AMD EPYC)."]}}